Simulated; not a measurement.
{"formula": "RaFe2CmO5", "space_group": "P4/mmm", "property": "altermagnetism and spin splitting", "method": {"name": "r²SCAN+U (U = 2.5 eV on Fe)", "program": "dft", "known_error": "Its classing of a given order agreed with a second analysis for all 137 antiferromagnets in our tests, so it is as sure as the calculated order and structure."}, "notes": ["These values belong to the calculated collinear order, which may well not be the real one, and another order would have others.", "The values leave out spin–orbit coupling.", "The remaining notes are on the crystal's structure and ground state.", "Nearly all the compounds of Cm and Ra from which the hull is built are copies of like elements' compounds, so a missing competing phase is likelier than usual.", "r²SCAN+U can choose the wrong magnetic order, or give one to a crystal that really has none."], "caution": "The crystal's structure or ground state is in some doubt; see the notes after the results.", "structure": {"cell": {"a": 3.993, "c": 7.692}, "sites": [["Ra", "1a", 0, 0, 0], ["Fe", "2h", 0.5, 0.5, 0.2656], ["Cm", "1b", 0, 0, 0.5], ["O", "1c", 0.5, 0.5, 0], ["O", "4i", 0, 0.5, 0.3075]], "relaxed_in": "r²SCAN+U (U = 2.5 eV on Fe)", "starting_structure": "a guess, made by putting other elements into another crystal's structure, with its cell estimated from like compounds, by learned potentials and a fit to DFT's volumes"}, "values": {"is_altermagnet": false, "largest_spin_moment_within_a_sphere_μB": 6.52}, "ground_state": {"method": "r²SCAN+U", "program": "dft", "energy_above_hull_meV_per_atom": 22, "magnetic_order": "antiferromagnetic"}, "notes_on_the_results": {"notes": ["In the calculated order, spins are opposed in half of the Cm–Fe pairs at 3.35 Å and in none of the Fe–Fe pairs at 3.61 Å. The real crystal's pattern can be another.", "It isn't an altermagnet, since a translation takes one spin's atoms to the other's, which makes the two spins' bands the same at every k-point. None of the orders that were searched is one.", "The remaining notes are on the crystal's structure and ground state.", "The crystal lies 22 meV per atom above another structure of this formula, one built by analogy with a form of BaNdFe₂O₅, in space group Pmma.", "The lowest calculated mixture of competing phases rests on the fitted energy of Fe, with which that metal's compounds are usually off by 0.1 eV for each of its atoms, and seldom by over 0.3. Alloys and other metal-rich compounds of Fe are left out in r²SCAN+U, and one of them might lower the mixture.", "The crystal comes out as a metal with its U, which suits insulators: a U favours moments, and an order of charges or orbitals that would open a gap can be missed."]}}